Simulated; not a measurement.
{"formula": "NaSi2O4(OH)·H2O", "space_group": "Fdd2", "property": "dielectric response", "method": {"name": "r²SCAN perturbation theory, at 0 K", "program": "dft"}, "notes": ["Any group that turns in the real crystal, and would add to the static permittivity, is held here in one orientation.", "The indices and the reflectance, at normal incidence, hold well below the gap and above the vibrations, and the polarisability is by Clausius and Mossotti's relation. A single permittivity is a mean over directions, and the single index and the reflectance follow from the mean electronic permittivity. The principal indices are listed lowest first, and the birefringence is their spread.", "Tensors have x along a and y in the plane of a and b, and a Born tensor is that of the atom at its site's listed position, with a row for each direction of the field. An element's sites are numbered in the structure's order.", "The listed frequencies are harmonic, at Γ and transverse, with each degenerate set given once. Stability away from Γ wasn't calculated.", "The static permittivity is for a cell that keeps its shape, so it leaves out any part from a piezoelectric strain.", "The remaining notes are on the crystal's structure and ground state.", "The gap in r²SCAN is typically 20 to 30% too narrow, by our tests."], "caution": "Some of these results are doubtful; see the notes after them.", "structure": {"cell": {"a": 15.946, "b": 18.212, "c": 7.114}, "sites": [["Na", "16b", 0.1103, 0.0119, 0], ["H", "16b", 0.0038, 0.38, 0.6066], ["H", "16b", 0.0159, 0.3866, 0.3888], ["H", "16b", 0.0889, 0.4254, 0.1708], ["Si", "16b", 0.0249, 0.1588, 0.5127], ["Si", "16b", 0.1038, 0.2735, 0.7588], ["O", "16b", 0.0087, 0.4154, 0.5055], ["O", "16b", 0.0147, 0.3139, 0.8096], ["O", "16b", 0.0432, 0.3536, 0.1705], ["O", "16b", 0.0785, 0.0861, 0.4555], ["O", "16b", 0.0918, 0.2247, 0.5682], ["O", "16b", 0.1196, 0.4745, 0.1868]], "relaxed_in": "r²SCAN", "starting_structure": "a measured one from the Crystallography Open Database"}, "values": {"static_permittivity": 5.02, "electronic_permittivity": 2.29, "ionic_permittivity": 2.74, "refractive_index": 1.51, "principal_refractive_indices": [1.499, 1.513, 1.524], "birefringence": 0.025, "reflectance_below_the_gap": 0.042, "electronic_polarisability_Å3_per_formula_unit": 9.25, "static_permittivity_tensor": [[5.08, 0, 0], [0, 5.35, 0], [0, 0, 4.65]], "electronic_permittivity_tensor": [[2.25, 0, 0], [0, 2.32, 0], [0, 0, 2.29]], "born_charges_e": [{"site": "Na", "mean": 1.08, "tensor": [[1.08, 0.02, 0.03], [0.02, 1.05, -0.04], [0.04, -0.05, 1.12]]}, {"site": "H1", "mean": 0.51, "tensor": [[0.39, -0.04, 0.06], [-0.02, 0.42, -0.23], [0.06, -0.28, 0.72]]}, {"site": "H2", "mean": 0.63, "tensor": [[0.35, -0.01, -0.1], [-0.02, 0.35, 0.24], [-0.15, 0.34, 1.18]]}, {"site": "H3", "mean": 0.88, "tensor": [[0.8, 0.88, 0.01], [0.73, 1.56, 0.06], [-0.04, -0.02, 0.3]]}, {"site": "Si1", "mean": 3.11, "tensor": [[3.14, -0.38, 0.13], [-0.02, 3.2, -0.13], [0.27, 0.08, 3.0]]}, {"site": "Si2", "mean": 3.18, "tensor": [[3.16, 0.25, 0.18], [0.18, 3.49, 0.13], [-0.15, 0.34, 2.88]]}, {"site": "O1", "mean": -1.05, "tensor": [[-0.91, 0.03, 0], [0, -0.81, -0.01], [0.01, -0.07, -1.42]]}, {"site": "O2", "mean": -1.74, "tensor": [[-1.81, 0.47, 0.53], [0.42, -1.45, -0.31], [0.53, -0.29, -1.98]]}, {"site": "O3", "mean": -1.68, "tensor": [[-1.62, -0.37, -0.21], [-0.41, -1.71, -0.27], [-0.13, -0.16, -1.73]]}, {"site": "O4", "mean": -1.71, "tensor": [[-1.84, 1.0, 0.02], [0.93, -2.22, -0.02], [-0.03, -0.05, -1.08]]}, {"site": "O5", "mean": -1.68, "tensor": [[-1.43, -0.48, -0.32], [-0.56, -1.9, -0.57], [-0.33, -0.63, -1.71]]}, {"site": "O6", "mean": -1.52, "tensor": [[-1.31, -0.63, 0.21], [-0.54, -1.98, 0.27], [0.11, 0.18, -1.28]]}], "infrared_active_frequencies_cm-1": [84, 84, 91, 98, 111, 113, 121, 128, 128, 138, 140, 141, 147, 157, 164, 173, 192, 203, 204, 211, 212, 215, 217, 225, 228, 235, 235, 243, 258, 270, 277, 282, 287, 293, 294, 304, 308, 322, 341, 354, 372, 372, 380, 398, 410, 417, 433, 435, 441, 446, 471, 476, 503, 521, 569, 585, 586, 614, 631, 644, 672, 677, 687, 694, 704, 762, 762, 764, 768, 838, 841, 841, 946, 956, 970, 976, 979, 984, 986, 989, 996, 998, 1013, 1021, 1058, 1068, 1074, 1107, 1142, 1143, 1266, 1270, 1270, 1659, 1661, 1663, 2524, 2549, 2576, 3280, 3285, 3285, 3658, 3659, 3660], "permittivity_that_each_adds": [0.08, 0.01, 0.0, 0.05, 0.04, 0.04, 0.03, 0.03, 0.0, 0.04, 0.0, 0.01, 0.01, 0.01, 0.05, 0.01, 0.05, 0.04, 0.01, 0.01, 0.01, 0.04, 0.0, 0.09, 0.07, 0.01, 0.01, 0.05, 0.07, 0.03, 0.07, 0.0, 0.0, 0.03, 0.01, 0.0, 0.08, 0.11, 0.0, 0.01, 0.06, 0.09, 0.01, 0.02, 0.02, 0.06, 0.27, 0.05, 0.0, 0.04, 0.03, 0.01, 0.0, 0.0, 0.0, 0.02, 0.15, 0.0, 0.0, 0.01, 0.05, 0.0, 0.0, 0.0, 0.0, 0.01, 0.0, 0.01, 0.0, 0.0, 0.02, 0.0, 0.0, 0.06, 0.12, 0.02, 0.0, 0.01, 0.08, 0.03, 0.01, 0.0, 0.04, 0.01, 0.05, 0.0, 0.0, 0.0, 0.01, 0.01, 0.0, 0.0, 0.01, 0.0, 0.0, 0.0, 0.0, 0.05, 0.02, 0.0, 0.02, 0.0, 0.0, 0.0, 0.01], "other_optical_frequencies_cm-1": [82, 99, 113, 126, 168, 181, 183, 201, 228, 247, 268, 268, 307, 315, 361, 398, 444, 478, 531, 587, 632, 645, 704, 790, 840, 953, 990, 992, 1036, 1078, 1141, 1272, 1668, 2600, 3297, 3663], "highest_polar_longitudinal_frequency_cm-1": 3675}, "measured": ["Measured: refractive index 1.507 (at 589 nm, middle principal value).", "Measured: refractive index 1.494 (grumantite, at 589 nm, least principal value).", "Measured: refractive index 1.523 (grumantite, at 589 nm, greatest principal value)."], "ground_state": {"method": "r²SCAN", "program": "dft", "energy_above_hull_meV_per_atom": 0, "magnetic_order": "none"}, "notes_on_the_results": {"notes": ["Of the 2.74 that the ions add to the mean permittivity, 0.27 comes from the vibration at 433 cm⁻¹ (kinetic energy 73% O and 25% Si). The lowest vibration that adds 0.1 or more is at 322 cm⁻¹ (71% O and 22% Si), and adds 0.11. The polar vibrations' mean frequency, weighted by what each adds and taken over inverse squares, is 263 cm⁻¹. That leaves out those under 98 cm⁻¹, which together add only 0.09.", "The lowest optical vibration's kinetic energy is 73% O and 18% Si, and the highest one's 94% H.", "A proton lies in a short hydrogen bond, which harmonic vibrations describe poorly."], "on_the_method": {"known_error": "In our tests against measurements, in r²SCAN, electronic permittivities of main-group and closed-shell compounds were typically 4% too high (65 crystals), and static ones under 20 were 4% off (85, mostly measured at room temperature), but no tested crystal was molecular or hydrogen-bonded."}}, "run_times": {"this_property": ["r²SCAN DFPT Γ-point phonons, permittivity and Born charges with their ground state (48 atoms, 24 k-points, further k-points of its own for the field's response): 4.5 min on 16 vCPUs (Intel Xeon)."]}}